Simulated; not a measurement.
{"formula": "Rh4Ga3Sn", "space_group": "I4/mmm", "property": "electric field gradients and quadrupole couplings", "method": {"name": "r²SCAN", "program": "dft", "known_error": "In our tests on 74 crystals, 83 quadrupole couplings of various elements lay typically 10% from the measured ones, and within 25% four times in five, though small ones can be far off."}, "notes": ["The gradients are for atoms at rest. Vzz is the tensor's principal value of largest size. A coupling is the size of eQVzz/h, for the isotope's tabulated quadrupole moment Q (Stone, IAEA, INDC(NDS)-0833, 2021). A site's number counts its element's sites in the structure's order.", "Spin–orbit coupling is left out, which can move the gradients at and beside Sn. In our tests it moved some heavy elements' by next to nothing, and Bi's in Bi₂Se₃ by over half."], "caution": "Some of these results are doubtful; see the notes after them.", "values": {"sites": {"Rh": {"Vzz_1e21_V_per_m2": 2.38, "asymmetry": 0.29}, "Ga1": {"Vzz_1e21_V_per_m2": -3.97, "asymmetry": 0.0, "Vzz_axis": "along c", "isotope": "69Ga", "quadrupole_coupling_size_MHz": 16.4, "highest_NQR_line_MHz": 8.21}, "Ga2": {"Vzz_1e21_V_per_m2": -1.24, "asymmetry": 0.0, "Vzz_axis": "along c", "isotope": "69Ga", "quadrupole_coupling_size_MHz": 5.11, "highest_NQR_line_MHz": 2.56}, "Sn": {"Vzz_1e21_V_per_m2": -9.0, "asymmetry": 0.0}}}, "structure": {"cell": {"a": 4.176, "c": 13.224}, "sites": [["Rh", "8g", 0, 0.5, 0.1318], ["Ga", "2a", 0, 0, 0], ["Ga", "4e", 0, 0, 0.2481], ["Sn", "2b", 0, 0, 0.5]], "relaxed_in": "r²SCAN", "starting_structure": "a calculated one from the Alexandria database"}, "ground_state": {"method": "r²SCAN", "program": "dft", "energy_above_hull_meV_per_atom": 71, "magnetic_order": "none"}, "notes_on_the_results": {"notes": ["By Löwdin's projections, Ga1's p orbital along the axis of Vzz holds 0.79 electrons, and the two across it 0.70 each on average; Ga2's p orbital along the axis of Vzz holds 0.75 electrons, and the two across it 0.71 each on average. These counts move charge from anions to cations, so they compare only between sites with like neighbours, and to about 0.03 electron. In our tests an imbalance of under 0.2 electron followed the gradient poorly.", "At Rh and Sn, a coarser mesh of k-points may change the gradient by up to a quarter, or by 0.04 × 10²¹ V/m² where it is small."]}, "run_times": {"this_property": ["r²SCAN single point with electric field gradients (8 atoms, 4,000 k-points): 17 s on 16 vCPUs (AMD EPYC).", "r²SCAN single point with electric field gradients (8 atoms, 1,728 k-points): 24 s on 4 vCPUs (AMD EPYC).", "r²SCAN single point (8 atoms, 800 k-points): 17 s on 4 vCPUs (AMD EPYC).", "Together these used 7.3 vCPU-minutes."]}}